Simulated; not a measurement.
{"formula": "YAuIn", "space_group": "P-62m", "property": "surface energy and work function", "of": {"face": "(1 0 -1 0)", "termination": "half a plane of YAuIn, with In at 1.76 Å beneath it as cut"}, "method": {"name": "r²SCAN on a slab", "program": "dft", "known_error": "In our r²SCAN tests, work functions were 0.2 eV too low on average and up to 0.7 (37 faces of 16 crystals), and five elements' mean surface energies within 21% of measurement; compounds' are untested."}, "notes": ["The surface stress is rough: in our test on one face of a metal, it went from 0.8 to 1.9 N/m with the mesh and the thickness.", "The cut leaves half of one plane on each side, and a face that ends in a whole plane can have very different values.", "The cut breaks 13.1 Y–Au (3.07 to 3.13 Å), 13.1 Y–In (3.38 Å) and 9.8 Au–In (2.83 to 2.90 Å) bonds per nm², for the two new faces together.", "The slab is bare and stoichiometric. A learned potential (PET-OMat) chose its cut and starting positions, from which r²SCAN relaxed it. A reconstruction may have been missed, and no other thickness was tried.", "The values leave out spin–orbit coupling."], "caution": "The crystal's structure or ground state is in some doubt; see the notes after the results.", "structure": {"cell": {"a": 7.756, "c": 3.935}, "sites": [["Y", "3f", 0.4033, 0, 0], ["Au", "1a", 0, 0, 0], ["Au", "2d", "1/3", "2/3", 0.5], ["In", "3g", 0.7378, 0, 0.5]], "relaxed_in": "r²SCAN", "starting_structure": "a measured one from the Crystallography Open Database", "slab": {"atoms": 36, "thickness_A": 13.4, "surface_cell": {"a": 3.93, "b": 15.51, "gamma": 90.0}}}, "values": {"surface_energy_J_per_m2": 1.33, "work_function_eV": 3.99, "tensile_surface_stress_averaged_over_directions_N_per_m": 1.1, "outer_atoms_move_out_from_slab_middle_A": {"Y": -0.29, "Au": -0.23, "In": 0.36}}, "ground_state": {"method": "r²SCAN", "program": "dft", "energy_above_hull_meV_per_atom": 0, "magnetic_order": "none"}, "notes_on_the_results": {"notes": ["Another cut of this face gives 1.32 J/m², as the mean of its two sides.", "The remaining notes are on the crystal's structure and ground state.", "Learned potentials relaxed some other structures of this formula and put them higher, and DFT didn't calculate them, so one may still be lower."]}, "run_times": {"this_property": ["The learned potential PET-OMat, first guess at the structure, which DFT may not use (9 atoms): 10 s on 4 vCPUs (AMD EPYC).", "The learned potential PET-OMat, screening and relaxations of candidate slabs, 3 runs (at most 112 atoms): from 22 s (1 face) to 3.5 min (11 faces) on 16 vCPUs (AMD EPYC), summing to 4.6 min.", "r²SCAN relaxation in a fixed cell, 4 runs (cell with vacuum): from 36 s (18 atoms, 50 k-points, 5 steps) to 1.7 min (36 atoms, 30 k-points, 6 steps) on 16 vCPUs (AMD EPYC), summing to 4.7 min.", "r²SCAN single point, 5 runs: from 30 s (27 atoms, 49 k-points, cell with vacuum) to 88 s (36 atoms, 56 k-points, cell with vacuum) on 16 vCPUs (AMD EPYC), summing to 4.8 min.", "r²SCAN single point, 3 runs (9 atoms): from 26 s (833 k-points) to 97 s (1,176 k-points) on 4 vCPUs (AMD EPYC), summing to 3.4 min.", "Together these used 4.0 vCPU-hours.", "These runs were for 4 cuts of its faces together."]}}